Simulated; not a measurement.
{"step": "SiH3SiH2SiH2* → SiH3SiH2* + SiH2*", "face": "TiSi(210)", "about": "Part of a network of reactions for the thermal atomic layer deposition of TiSi on itself. The slab was cut from the crystal at rev-vdW-DF2's lattice (a = 6.520, b = 3.632, c = 4.994 Å), and is 8.2 Å thick, with its lowest 56% of atoms held and Si outermost. In rev-vdW-DF2 it had the lowest surface energy of 38 endings of 9 low-index faces that aren't polar, each in its smallest cell, at chemical potentials midway between those of the film's equilibria with its two neighbouring solids. In rev-vdW-DF2's tests of this slab with Cl, CO and an adatom, a finer k-mesh than the energies' moved an energy of adsorption by up to 0.005 eV (0.3%), a wider cell (where the site was the same) by 0.006 eV (0.4%), and more held layers by 0.03 eV (1.6%), where the percentages are of those energies' mean size.", "method": "Plane-wave PAW DFT in our DFT code. rev-vdW-DF2 made the structures and vibrations, from starts that learned potentials proposed, and r²SCAN+rVV10, optB88-vdW and RPBE are single points on those structures. optB88-vdW is close kin to rev-vdW-DF2, so their agreement shows little, and RPBE has no dispersion, so it binds large fragments too weakly. A star marks what is adsorbed. Each fragment is alone in its cell on a clean face, where a film that grows is crowded and rough. Energies are electronic, with no zero-point energy unless they say so. The slab is Ti32Si32, with its lowest 36 atoms held, in a cell of 0.97 nm² by 25 Å, with a dipole correction. Its k-mesh is 2×2 shifted for structures and 3×3 shifted for energies, which are extrapolated from a Gaussian smearing of 0.2 eV. Each energy had a search for lower electronic states. rev-vdW-DF2's also tested for a magnet, and the other methods have spin only where it found one. Wavenumbers are with the slab held still, so by the reduced mass the stretch of a bond to one of its atoms is too low, by up to about half where that atom is much the lighter. Reactants and products are each at their lowest found, and apart, from runs that aren't among those timed here. Atoms count as bonded within 1.22 times the sum of their covalent radii plus 0.1 Å, and hollows of different stacking aren't told apart.", "search": "The learned potential PET-MAD began 18 scans and 40 guesses with the bonds half made, and refined the lowest, which it also tried at 24 other places. Another learned potential climbed from 32 copies of the lowest tops. DFT tried 2 of the lowest paths, and a lower one may exist. Moves between sites and conformers are taken to be faster than the step. One calculator jumped between all these structures, which is the likely cause of any warning on its trajectory's energy.", "known_errors": ["Against 15 barriers of small molecules on Ru, Rh, Ir and NiAl, derived from measurements (three are those of functionals that match molecular beams, one of them RPBE), the mean absolute error was 0.41 eV (46% of the mean size) in rev-vdW-DF2, 0.50 (55%) in r²SCAN+rVV10, 0.35 (39%) in optB88-vdW and 0.16 (18%) in RPBE. On average rev-vdW-DF2 put the 7 from the gas 0.56 eV (77%) too low, the 5 splittings on the surface 0.29 eV (31%) too low and the 3 recombinations 0.28 eV (22%) too high. In rev-vdW-DF2, 29 differences between them of over 0.2 eV (0.87 on average) were 58% off, and 86% had the right sign. So rev-vdW-DF2 missed our pass mark (0.2 eV and 25%, with differences under 50% off and 85% right in sign). RPBE met it. Trends between faces are barely tested. No measured case had a halogen, a precursor or a large ligand, or was on Mo or a silicide.", "A random 162 steps were searched again on PET-MAD alone, about three times as hard and from another seed. In rev-vdW-DF2 its top was over 0.1 eV lower (about 14% of a typical barrier) in 24, and that much higher in 11. Only 10 of the lower ones were converged saddles that lead to the products, and those were at most 0.5 eV lower.", "As a test of the program alone, VASP made r²SCAN+rVV10 single points on the same structures for 1099 steps of smaller fragments without spin. Its barriers differed from our DFT code's by a mean 0.004 eV (0.6% of their mean size), and by at most 0.03."], "outcome": "The top is a saddle that was converged on DFT's forces, with a negative curvature along its mode. DFT relaxations from its two sides gave the structures before and after it. Those could stop at 0.05 eV/Å, so either may be a shelf and no true minimum.", "top_above_the_reactants_eV": {"rev-vdW-DF2": 0.73, "r²SCAN+rVV10": 0.83, "optB88-vdW": 0.73, "RPBE": 0.78, "range": "0.10 eV, 13% of their mean size (0.10 eV without RPBE)"}, "reaction_energy_eV": {"rev-vdW-DF2": -0.18, "r²SCAN+rVV10": -0.23, "optB88-vdW": -0.16, "RPBE": -0.15, "range": "0.08 eV, 44% of their mean size (0.07 eV without RPBE)", "signs": "agree"}, "rates": {"about": "By transition-state theory, at kT/h over the highest in free energy of the top and the two sides, with no tunnelling, diffusion or count of equivalent paths. Where two fragments meet, a constant is per site, and is to be multiplied by both coverages. The adsorbate's atoms vibrate harmonically on a rigid slab, with imaginary modes and those under 50 cm⁻¹ raised to that, which understates the entropy of what is loosely bound.", "°C": [200, 300, 400], "forward": {"rev-vdW-DF2_zero_point_change_to_the_top_eV": -0.05, "rev-vdW-DF2_prefactor_over_the_top_at_300_°C_per_s": "1.7e+13", "log10_rate_constant_per_s": {"rev-vdW-DF2": [6.0, 7.3, 8.2], "r²SCAN+rVV10": [4.9, 6.4, 7.5], "optB88-vdW": [5.9, 7.3, 8.2], "RPBE": [5.4, 6.9, 7.9], "range": [1.1, 0.9, 0.7], "range_without_RPBE": [1.1, 0.9, 0.7]}}, "backward": {"rev-vdW-DF2_zero_point_change_to_the_top_eV": -0.03, "rev-vdW-DF2_prefactor_over_the_top_at_300_°C_per_s": "1.5e+13", "log10_rate_constant_per_s": {"rev-vdW-DF2": [3.8, 5.5, 6.7], "r²SCAN+rVV10": [2.2, 4.2, 5.6], "optB88-vdW": [4.0, 5.7, 6.8], "RPBE": [3.6, 5.3, 6.5], "range": [1.8, 1.5, 1.2], "range_without_RPBE": [1.8, 1.5, 1.2]}}}, "in_rev-vdW-DF2": {"apart": {"SiH3SiH2SiH2*": "Si to 1 Si and 1 Ti; H to 1 Ti (×3); Si to 1 Si and 2 Ti (×2)", "SiH2*": "Si to 1 Si and 2 Ti; H to 1 Ti", "SiH3SiH2*": "Si to 1 Si and 2 Ti (×2); H to 1 Ti (×2)"}, "along_the_path": {"before": {"eV_against_the_top_on_the_structures_mesh": -0.73, "parting_Si1–Si4_Å": 2.38, "bonded": "Si to 1 Si and 1 Ti; H to 1 Ti (×3); Si to 1 Si and 2 Ti (×2)"}, "top": {"eV_against_the_top_on_the_structures_mesh": 0.0, "parting_Si1–Si4_Å": 3.42, "bonded": "Si to 1 Si and 1 Ti; H to 1 Ti (×3); Si to 1 Si and 2 Ti (×2)"}, "after": {"eV_against_the_top_on_the_structures_mesh": -0.43, "parting_Si1–Si4_Å": 5.07, "bonded": "Si to 1 Si and 2 Ti (×3); H to 1 Ti (×4)"}}, "at_the_top": {"bonds_to_the_slab_Å": {"Si1–Si(s)": [2.44], "Si1–Ti(s)": [2.53], "H2–Ti(s)": [1.93], "Si4–Si(s)": [2.52], "Si4–Ti(s)": [2.53, 2.58], "H6–Ti(s)": [1.9], "Si7–Ti(s)": [2.66, 2.74], "Si7–Si(s)": [2.76], "H9–Ti(s)": [1.88]}, "own_bonds_Å": {"Si1–H2": 1.6, "Si1–H3": 1.51, "Si4–H5": 1.5, "Si4–H6": 1.61, "Si4–Si7": 2.66, "Si7–H8": 1.5, "Si7–H9": 1.61, "Si7–H10": 1.51}, "bader_charge_e": -0.95, "bader_charges_e": {"Si1": 0.99, "Si4": 0.9, "Si7": 1.56}, "work_function_eV": {"clean": 4.59, "with_it": 4.67}, "d_band_centre_of_the_bonded_atoms_when_clean_eV": 1.02, "largest_move_of_a_slab_atom_Å": 0.2, "wavenumbers_cm-1": "96i 96 132 138 185 216 242 280 294 385 400 419 425 481 499 547 664 685 784 902 1205 1298 1313 1487 1539 1582 2031 2058 2075 2097", "structure_Å": "Si1 0.00 0.00 1.90; H2 -0.26 1.52 1.47; H3 -0.93 0.00 3.08; Si4 3.04 -1.49 1.42; H5 3.39 -1.55 2.88; H6 2.23 -2.88 1.43; Si7 4.27 0.86 1.62; H8 3.33 1.41 2.66; H9 5.25 2.14 1.48; H10 5.25 0.01 2.39; Ti(s) 0.37 1.16 -0.32; Si(s) -1.21 -1.01 0.03; Ti(s) 3.30 -0.16 -0.72; Ti(s) 2.62 -3.29 -0.38; Si(s) 5.00 -2.31 0.06; Ti(s) 5.31 2.25 -0.39; Si(s) 2.61 2.25 -0.09"}}, "run_times": ["a search for a fragment's poses with the learned potential PET-MAD (74 atoms): 765 s on 16 vCPUs (Intel Xeon).", "a search for a step's saddles with the learned potential PET-MAD (74 atoms): 1,705 s on 16 vCPUs (AMD EPYC).", "rev-vdW-DF2 search for a saddle and its ends in our DFT code, with the learned potential PET-MAD choosing the steps (74 atoms): 877 s on 16 vCPUs (AMD EPYC).", "rev-vdW-DF2 relaxation of a slab in our DFT code (64 atoms): 52 s on 16 vCPUs (Intel Xeon).", "rev-vdW-DF2 single point on a slab in our DFT code, with a search for lower electronic states, 3 runs (64 to 74 atoms): 60 to 227 s each on 16 vCPUs (AMD EPYC, Intel Xeon).", "r²SCAN+rVV10 single point on a slab in our DFT code, with a search for lower electronic states, 2 runs (64 to 74 atoms): 108 to 346 s each on 16 vCPUs (AMD EPYC, Intel Xeon).", "optB88-vdW single point on a slab in our DFT code, with a search for lower electronic states, 2 runs (64 to 74 atoms): 45 to 72 s each on 16 vCPUs (AMD EPYC, Intel Xeon).", "RPBE single point on a slab in our DFT code, with a search for lower electronic states, 2 runs (64 to 74 atoms): 25 to 32 s each on 16 vCPUs (AMD EPYC, Intel Xeon).", "searches for saddles and their ends with a learned potential, and not DFT (74 atoms): 24 s on one shared H100.", "rev-vdW-DF2 force constants of an adsorbate by finite differences in our DFT code, 2 runs (74 atoms): 380 to 1,219 s each on 16 vCPUs (Intel Xeon)."]}